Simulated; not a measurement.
{"formula": "La2Cu5Zn", "space_group": "Cmcm", "property": "optical response and colour of a metal", "method": {"name": "r²SCAN", "program": "dft", "known_error": "In our tests on 21 metals, its reflectance near 633 nm missed the measured one by 4 percentage points in the median, but by 19 to 28 in copper, TiN and AuAl₂, and in an earlier test by 38 in VN."}, "notes": ["The spectrum is that of independent particles, without local fields or spin–orbit coupling. The free electrons' damping isn't calculated, but taken as 0.1 eV. The transitions between bands are smeared by 0.1 eV, and their lifetimes, which would smooth peaks and dips, are left out.", "A reflectance is a flat surface's at normal incidence, and the colour is that of its mirror reflection in daylight. They and ε are means over polarisations. The film is free-standing and has that mean ε, and the sunlight is AM1.5G. The sphere is far smaller than the wavelength, and a value for a range is a mean over photon energy.", "r²SCAN puts the filled d bands of Cu too high, so any transitions from them begin too low, in a true metal by some tenths of an eV. r²SCAN misplaces the f levels of La, so the transitions from or to them are unreliable.", "The lowest plasmon is taken as the first energy at which ε₁ rises through zero with an ε₂ under 2, or under 5 if that zero is sharp. The strongest peak of energy loss can lie far higher. Over 8 eV ε₁ often grazes zero, so the plasmon can be many eV wide, and another zero could have counted. Its energy hasn't been tested against measurement."], "values": {"unscreened_plasma_energy_of_free_electrons_eV": 3.48, "least_unscreened_plasma_energy_over_polarisations_eV": 2.53, "polarisation_of_plasmon_and_onset": "along a", "lowest_plasmon_eV": 11.93, "interband_onset_eV": null, "reflectance_percent": {"450 nm": 51, "550 nm": 55, "633 nm": 65, "650 nm": 66}, "permittivity_at_633_nm": {"ε1": -9.8, "ε2": 13}, "interband_ε2": {"0.5 eV": 119, "0.75 eV": 65, "1 eV": 46, "1.25 eV": 31, "1.5 eV": 23, "2 eV": 12, "3 eV": 11, "5 eV": 5.3}, "plasmonic_quality_−ε1/ε2_at_633_nm": 0.74, "colour_CIELAB": {"L*": 80, "a*": 5, "b*": 5, "C*": 7}, "sunlight_absorbed_by_an_opaque_piece_percent": 33, "daylight_through_a_10_nm_film_percent": 34, "width_of_hyperbolic_range_eV": 0.0, "absorption_of_a_small_sphere_in_water_um2_per_um3": {"400 to 700 nm": 22, "700 to 1350 nm": 4.1}, "mean_interband_ε2_from_800_to_2500_nm": 50}, "structure": {"cell": {"a": 4.201, "b": 15.696, "c": 9.015}, "sites": [["La", "4a", 0, 0, 0], ["La", "4c", 0, 0.2114, 0.25], ["Cu", "4c", 0, 0.4013, 0.25], ["Cu", "8f", 0, 0.1747, 0.6153], ["Cu", "8f", 0, 0.3444, 0.5174], ["Zn", "4c", 0, 0.5614, 0.25]], "relaxed_in": "r²SCAN", "starting_structure": "a calculated one from the Alexandria database"}, "ground_state": {"method": "r²SCAN", "program": "dft", "energy_above_hull_meV_per_atom": 48, "magnetic_order": "none"}, "notes_on_the_results": {"notes": ["The free electrons' plasma energy is 3.48 eV (4.1 along a, 2.5 along b and 3.6 along c). The plasmon is given for light polarised along a, where the crystal conducts best. With the transitions between bands, the lowest plasmon lies at 11.93 eV, where that polarisation's ε₁ rises through zero and ε₂, with the free electrons' part, is 0.78.", "For light polarised along a, the ε₂ of the transitions between bands is already over 1 at 0.3 eV, the lowest energy that is looked at, so no onset is given. A clear window, in which it stays under 1 just above the plasmon, is looked for only where the plasmon lies under 5 eV.", "At 633 nm, depending on the polarisation, it reflects 68% along a, 66% along b and 61% along c, a contrast of 7 points.", "The absorption of a small sphere of it in water has no strong, clear peak between 0.5 and 5 eV, but rises to 85 μm² per μm³ by 5 eV. The sphere's plasmon needs ε₁ near −3.5 and a small ε₂."]}, "run_times": {"this_property": ["r²SCAN single point with independent-particle optics (16 atoms, 240 k-points, 60-point k-mesh for the optics, 267 bands, k·p interpolation between the k-points): 37 s on 16 vCPUs (AMD EPYC)."]}}